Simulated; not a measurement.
{"formula": "Pb2TiO(SeO3)2ClF", "space_group": "P2_1", "property": "electric field gradients and quadrupole couplings", "method": {"name": "r²SCAN", "program": "dft", "known_error": "In our tests on 74 crystals, 83 quadrupole couplings of various elements lay typically 10% from the measured ones, and within 25% four times in five, though small ones can be far off."}, "notes": ["The gradients are for atoms at rest. Vzz is the tensor's principal value of largest size. A coupling is the size of eQVzz/h, for the isotope's tabulated quadrupole moment Q (Stone, IAEA, INDC(NDS)-0833, 2021). A site's number counts its element's sites in the structure's order.", "Spin–orbit coupling is left out, which can move the gradients at and beside Pb. In our tests it moved some heavy elements' by next to nothing, and Bi's in Bi₂Se₃ by over half.", "We haven't compared a gradient at Pb1 and Pb2 with measurement, so the known error doesn't cover it.", "The remaining notes are on the crystal's structure and ground state.", "The gap in r²SCAN is typically 20 to 30% too narrow, by our tests."], "structure": {"cell": {"a": 8.363, "b": 5.38, "c": 10.792, "beta": 111.65}, "sites": [["Pb", "2a", 0.1668, 0, 0.1889], ["Pb", "2a", 0.2944, 0.5405, 0.5033], ["Ti", "2a", 0.3492, 0.5441, 0.9555], ["Se", "2a", 0.125, 0.0386, 0.8073], ["Se", "2a", 0.4902, 0.5451, 0.278], ["Cl", "2a", 0.1238, 0.0624, 0.4465], ["O", "2a", 0.0886, 0.5904, 0.2651], ["O", "2a", 0.1228, 0.7686, 0.892], ["O", "2a", 0.1689, 0.2599, 0.9312], ["O", "2a", 0.3246, 0.6095, 0.1293], ["O", "2a", 0.4169, 0.2965, 0.337], ["O", "2a", 0.4414, 0.7715, 0.3701], ["O", "2a", 0.4714, 0.8382, 0.9637], ["F", "2a", 0.3241, 0.4824, 0.7772]], "relaxed_in": "r²SCAN", "starting_structure": "a measured one from the Crystallography Open Database"}, "values": {"sites": {"Pb1": {"Vzz_1e21_V_per_m2": -8.98, "asymmetry": 0.22}, "Pb2": {"Vzz_1e21_V_per_m2": 5.81, "asymmetry": 0.49}, "Ti": {"Vzz_1e21_V_per_m2": -1.96, "asymmetry": 0.6, "isotope": "49Ti", "quadrupole_coupling_size_MHz": 11.7, "highest_NQR_line_MHz": 2.42}, "Se1": {"Vzz_1e21_V_per_m2": -35.0, "asymmetry": 0.07}, "Se2": {"Vzz_1e21_V_per_m2": -36.2, "asymmetry": 0.11}, "Cl": {"Vzz_1e21_V_per_m2": -2.25, "asymmetry": 0.38, "Vzz_axis": "at 76° to its shortest bond (to Pb)", "isotope": "35Cl", "quadrupole_coupling_size_MHz": 4.45, "highest_NQR_line_MHz": 2.28}, "O1": {"Vzz_1e21_V_per_m2": 13.7, "asymmetry": 0.31, "isotope": "17O", "quadrupole_coupling_size_MHz": 8.47, "highest_NQR_line_MHz": 2.49}, "O2": {"Vzz_1e21_V_per_m2": 13.2, "asymmetry": 0.15, "isotope": "17O", "quadrupole_coupling_size_MHz": 8.19, "highest_NQR_line_MHz": 2.45}, "O3": {"Vzz_1e21_V_per_m2": 13.4, "asymmetry": 0.13, "isotope": "17O", "quadrupole_coupling_size_MHz": 8.29, "highest_NQR_line_MHz": 2.48}, "O4": {"Vzz_1e21_V_per_m2": 13.0, "asymmetry": 0.2, "isotope": "17O", "quadrupole_coupling_size_MHz": 8.06, "highest_NQR_line_MHz": 2.4}, "O5": {"Vzz_1e21_V_per_m2": 13.0, "asymmetry": 0.2, "isotope": "17O", "quadrupole_coupling_size_MHz": 8.02, "highest_NQR_line_MHz": 2.39}, "O6": {"Vzz_1e21_V_per_m2": 12.8, "asymmetry": 0.08, "isotope": "17O", "quadrupole_coupling_size_MHz": 7.95, "highest_NQR_line_MHz": 2.38}, "O7": {"Vzz_1e21_V_per_m2": 1.64, "asymmetry": 0.42, "isotope": "17O", "quadrupole_coupling_size_MHz": 1.02, "highest_NQR_line_MHz": 0.295}, "F": {"Vzz_1e21_V_per_m2": 4.93, "asymmetry": 0.24}}}, "ground_state": {"method": "r²SCAN", "program": "dft", "energy_above_hull_meV_per_atom": 0, "magnetic_order": "none"}, "notes_on_the_results": {"notes": ["By Löwdin's projections, Cl's p orbital along the axis of Vzz holds 1.89 electrons, and the two across it 1.81 each on average. These counts move charge from anions to cations, so they compare only between sites with like neighbours, and to about 0.03 electron. In our tests an imbalance of under 0.2 electron followed the gradient poorly."]}, "run_times": {"this_property": ["r²SCAN single point with electric field gradients (28 atoms, 96 k-points): 29 s on 16 vCPUs (AMD EPYC).", "r²SCAN single point (28 atoms, 96 k-points): 62 s on 16 vCPUs (AMD EPYC).", "Together these used 24 vCPU-minutes."]}}